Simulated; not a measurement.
{"formula": "ZrVO4", "space_group": "Cmmm", "property": "band gap", "method": {"name": "HSE06, without phonons or spin–orbit coupling", "program": "dft", "known_error": "In our tests on seven magnetic oxides of Ti or V, HSE06's gap was 0.9 to 2.2 eV wider than the measured one."}, "notes": ["Whether the gap is direct is judged in the zone of the magnetic cell, which is 4 times as large as the crystal's primitive cell and folds its bands.", "Excitations within a partly filled d shell can absorb light far below this gap.", "The remaining notes are on the crystal's structure and ground state.", "r²SCAN+U can choose the wrong magnetic order, or give one to a crystal that really has none.", "A U can give moments to a compound with one d electron that really has none, as it does the metal SrVO₃, and VO₂, whose ions really pair."], "caution": "The crystal's structure or ground state is in some doubt; see the notes after the results.", "structure": {"cell": {"a": 6.51, "b": 6.636, "c": 3.149}, "sites": [["Zr", "2a", 0, 0, 0], ["V", "2c", 0.5, 0, 0.5], ["O", "4h", 0.2104, 0, 0.5], ["O", "4i", 0, 0.3149, 0]], "relaxed_in": "r²SCAN+U (U = 1 eV on V)", "starting_structure": "a calculated one from the Alexandria database"}, "values": {"band_gap_eV": 2.56, "gap_type": "indirect", "least_direct_gap_eV": 2.82, "sizes_of_the_largest_moments_within_atomic_spheres_μB": {"V": 0.82}}, "ground_state": {"method": "r²SCAN+U", "program": "dft", "energy_above_hull_meV_per_atom": 100, "band_gap_eV": 0.96, "magnetic_order": "antiferromagnetic", "kind_of_order_is_decided_in_this_method": false}, "notes_on_the_results": {"notes": ["The remaining notes are on the crystal's structure and ground state.", "Another structure of this formula, one from Alexandria in space group P2/c, lies 94 meV per atom below the crystal.", "The magnetic order is undecided, since the lowest states are too close to rank with confidence.", "The gap depends on the order: in r²SCAN+U and on the same k-points, another state, with a net moment of 1.0 μB per formula unit, has a gap that is 0.12 eV narrower."]}, "run_times": {"this_property": ["HSE06 single point with band energies (24 atoms, 30 k-points, bands at 6 k-points, spin-polarised): 56 s on 16 vCPUs (AMD EPYC)."]}}